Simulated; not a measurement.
{"formula": "Y5Ir3", "space_group": "P6_3/mcm", "property": "vacancy", "of": {"defect": "Y vacancy", "site": ["Y", "4d", "1/3", "2/3", 0], "charge": 0}, "method": {"name": "r²SCAN supercell, relaxed in a fixed cell", "program": "dft", "known_error": "In 25 pure metals the vacancy's energy was 0.3 eV from the measured one on average and up to 1.1 eV off; no alloy or metallic compound was checked, and of magnetic compounds only two oxides, whose O vacancies were 0.3 and 0.9 eV too high."}, "notes": ["It is in a supercell of 48 atoms that repeats every 10.4 Å.", "In the compound the chemical potential of Y is at most its element's, and wherever it is lower, the vacancy costs less by as much.", "An element's sites are numbered in the order in which the structure lists them.", "The values leave out spin–orbit coupling.", "The remaining notes are on the crystal's structure and ground state.", "A real form can lie above another if it is made at high pressure or temperature. DFT can also misrank two forms, as r²SCAN puts rutile above anatase, and hcp Co above bcc."], "structure": {"cell": {"a": 8.307, "c": 6.257}, "sites": [["Y", "4d", "1/3", "2/3", 0], ["Y", "6g", 0.2625, 0, 0.25], ["Ir", "6g", 0.6117, 0, 0.25]], "relaxed_in": "r²SCAN", "starting_structure": "a calculated one from the Materials Project"}, "values": {"formation_energy_with_its_atom_put_in_its_element_eV": 1.81, "the_same_with_no_atom_moved_eV": 2.74, "element_as": "hcp Y (space group P6_3/mmc, ferromagnetic in r²SCAN, unlike the real metal; the moments lower that metal by about 40 meV per Y atom)", "change_of_net_moment_muB": 0.0}, "ground_state": {"method": "r²SCAN", "program": "dft", "energy_above_hull_meV_per_atom": 49, "magnetic_order": "none"}, "notes_on_the_results": {"notes": ["Of the sites that DFT relaxed, the cheapest is Y1.", "Relaxing moves the nearest atoms: 6 Ir by 0.11 Å outwards; 8 Y by 0.10 to 0.39 Å inwards.", "One Y lies 8.9 Å away, about as far as the supercell reaches, yet its bond to one Y, which is 6.3 Å from the defect, goes from 3.13 to 3.25 Å. So the distortion may be that of the defect and its copies together, and a lone one's may differ. A learned potential (PET-OMat) gave DFT its first guesses, and found no other low minimum by pushing the atoms around this vacancy. From the undistorted crystal, DFT reached the same energy. Also relaxed: Y2, 0.68 eV higher (its largest move is Y's 0.50 Å and its shortest new contact is Ir–Ir at 3.18 Å). That comparison is only on the relaxation's coarser k-points.", "The remaining notes are on the crystal's structure and ground state.", "The crystal lies 49 meV per atom above another structure of this formula, one from the Materials Project in space group P4/ncc."]}, "run_times": {"this_property": ["The learned potential PET-OMat, relaxations of a supercell with a vacancy (47 atoms, 2 defect positions): 49 s on 16 vCPUs (AMD EPYC).", "r²SCAN relaxation in a fixed cell, 7 runs (3×3×3 k-mesh): from 30 s (47 atoms, 5 steps) to 5.8 min (47 atoms, spin-polarised, 5 steps) on 16 vCPUs (AMD EPYC), summing to 17 min.", "r²SCAN single point, 13 runs: from 16 s (16 atoms, 384 k-points) to 7.2 min (47 atoms, 3×3×3 k-mesh, spin-polarised) on 16 vCPUs (AMD EPYC), summing to 41 min.", "r²SCAN single point (16 atoms, 81 k-points): 18 s on 4 vCPUs (AMD EPYC).", "Together these used 16 vCPU-hours.", "Its runs, timed or not, include those on the perfect crystal, but not any shared ones behind its element's energy."]}}